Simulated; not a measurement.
{"formula": "Mg4In5Al", "space_group": "P4/mmm", "property": "electric field gradients and quadrupole couplings", "method": {"name": "r²SCAN", "program": "dft", "known_error": "In our tests on 74 crystals, 83 quadrupole couplings of various elements lay typically 10% from the measured ones, and within 25% four times in five, though small ones can be far off."}, "notes": ["The gradients are for atoms at rest. Vzz is the tensor's principal value of largest size. A coupling is the size of eQVzz/h, for the isotope's tabulated quadrupole moment Q (Stone, IAEA, INDC(NDS)-0833, 2021). A site's number counts its element's sites in the structure's order.", "Spin–orbit coupling is left out, which can move the gradients at and beside In. In our tests it moved some heavy elements' by next to nothing, and Bi's in Bi₂Se₃ by over half."], "values": {"sites": {"Mg1": {"Vzz_1e21_V_per_m2": 0.08, "asymmetry": 0.0, "isotope": "25Mg", "quadrupole_coupling_size_MHz": 0.382, "highest_NQR_line_MHz": 0.115}, "Mg2": {"Vzz_1e21_V_per_m2": 0.11, "asymmetry": 0.0, "isotope": "25Mg", "quadrupole_coupling_size_MHz": 0.507, "highest_NQR_line_MHz": 0.152}, "In1": {"Vzz_1e21_V_per_m2": -4.4, "asymmetry": 0.0, "isotope": "115In", "quadrupole_coupling_size_MHz": 82.1, "highest_NQR_line_MHz": 13.7}, "In2": {"Vzz_1e21_V_per_m2": -4.64, "asymmetry": 0.0, "isotope": "115In", "quadrupole_coupling_size_MHz": 86.6, "highest_NQR_line_MHz": 14.4}, "In3": {"Vzz_1e21_V_per_m2": -3.58, "asymmetry": 0.0, "isotope": "115In", "quadrupole_coupling_size_MHz": 66.9, "highest_NQR_line_MHz": 11.2}, "Al": {"Vzz_1e21_V_per_m2": -0.29, "asymmetry": 0.0, "Vzz_axis": "along c", "isotope": "27Al", "quadrupole_coupling_size_MHz": 1.04, "highest_NQR_line_MHz": 0.313}}}, "structure": {"cell": {"a": 3.215, "c": 21.661}, "sites": [["Mg", "2g", 0, 0, 0.101], ["Mg", "2g", 0, 0, 0.3022], ["In", "1c", 0.5, 0.5, 0], ["In", "2h", 0.5, 0.5, 0.2016], ["In", "2h", 0.5, 0.5, 0.4045], ["Al", "1b", 0, 0, 0.5]], "relaxed_in": "r²SCAN", "starting_structure": "a calculated one from the Alexandria database"}, "ground_state": {"method": "r²SCAN", "program": "dft", "energy_above_hull_meV_per_atom": 45, "magnetic_order": "none"}, "notes_on_the_results": {"notes": ["By Löwdin's projections, Al's p orbital along the axis of Vzz holds 0.60 electrons, and the two across it 0.60 each on average. These counts move charge from anions to cations, so they compare only between sites with like neighbours, and to about 0.03 electron. In our tests an imbalance of under 0.2 electron followed the gradient poorly.", "At Mg1, Mg2, In1, In2 and In3, a coarser mesh of k-points may change the gradient by up to a quarter, or by 0.04 × 10²¹ V/m² where it is small."]}, "run_times": {"this_property": ["r²SCAN single point with electric field gradients (10 atoms, 1,764 k-points): 10 s on 16 vCPUs (AMD EPYC).", "r²SCAN single point with electric field gradients (10 atoms, 784 k-points): 32 s on 4 vCPUs (Intel Xeon).", "r²SCAN single point (10 atoms, 484 k-points): 34 s on 4 vCPUs (Intel Xeon).", "Together these used 7.1 vCPU-minutes."]}}